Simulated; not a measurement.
{"formula": "La3ScGe2", "space_group": "Immm", "property": "a calculation that gave no result", "of": {"calculation": "magnetocrystalline anisotropy", "settings": {"functional": "r2SCAN", "self-consistent": false}}, "method": {"name": "magnetocrystalline anisotropy, for the crystal as relaxed in r²SCAN", "program": "dft"}, "caution": "The crystal's structure or ground state is in some doubt; see the notes after the results.", "structure": {"cell": {"a": 4.397, "b": 4.689, "c": 16.544}, "sites": [["La", "2a", 0, 0, 0], ["La", "4j", 0.5, 0, 0.1803], ["Sc", "2c", 0.5, 0.5, 0], ["Ge", "4j", 0.5, 0, 0.3731]], "relaxed_in": "r²SCAN", "starting_structure": "a calculated one from the Alexandria database"}, "ground_state": {"method": "r²SCAN", "program": "dft", "energy_above_hull_meV_per_atom": 79, "magnetic_order": "ferromagnetic"}, "notes_on_the_results": {"notes": ["The anisotropy is not settled, since the spins' response to spin–orbit coupling could not be solved.", "The remaining notes are on the crystal's structure and ground state.", "DFT often gives a metal weak moments that the real one lacks, so this one's may not be real."]}, "run_times": {"this_calculation": ["r²SCAN single point with force-theorem magnetic anisotropy, stopped by an error (6 atoms, 243 k-points, spin-polarised): 25 s on 16 vCPUs (AMD EPYC)."]}}